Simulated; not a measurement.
{"formula": "Sr2Sb2O2Se3", "space_group": "C2/m", "property": "point defect", "of": {"defect": "F on O's site"}, "method": {"name": "HSE06 supercell at one k-point, with the atoms held where r²SCAN left them after a search in PBEsol, and corrected for its size", "program": "VASP 6.6.1, with our DFT code for the band gap and the permittivities, and pydefect 0.10.1 for the correction"}, "notes": ["Only the nearest neighbours are listed, so longer bonds may be left out.", "The remaining notes are on the crystal's structure and ground state.", "A measured crystal that otherwise matches it is reported with a distortion to a lower symmetry, which the calculated one lacks."], "caution": "Some of these results are doubtful; see the notes after them.", "structure": {"cell": {"a": 13.394, "b": 4.036, "c": 9.561, "beta": 123.43}, "sites": [["Sr", "4i", 0.1021, 0, 0.3938], ["Sb", "4i", 0.3082, 0, 0.8553], ["O", "4i", 0.3137, 0, 0.6547], ["Se", "2a", 0, 0, 0], ["Se", "4i", 0.3686, 0, 0.2966]], "relaxed_in": "r²SCAN", "starting_structure": "a calculated one from the Alexandria database"}, "values": {"host_band_gap_eV": 1.16}, "ground_state": {"method": "r²SCAN", "program": "our DFT code", "energy_above_hull_meV_per_atom": 0, "magnetic_order": "none"}, "notes_on_the_results": {"notes": ["By its imaginary polar vibration the perfect crystal would distort at 0 K, and these numbers are for the undistorted form.", "Charges from +1 to −1 were calculated, in a supercell of 54 atoms whose images lie 10.1 Å apart. There, at one mean-value k-point, away from Γ, VASP relaxed eleven defect structures with PBEsol, and then, with r²SCAN, the best at each charge that the defect held. A relaxation stops, often at its first step in the second functional, once it is predicted to gain under 4 meV more in the first or 8 meV in the second, and that gain is counted. One that runs out of steps may have up to 50 meV left. The size correction (after Kumagai and Oba) uses a static permittivity taken as 9 to over 200 by axis. In our DFT code's perturbation theory with r²SCAN a polar vibration is imaginary, at 20i cm⁻¹, so the crystal has no static permittivity of its own, and that vibration is taken as real and very soft.", "VASP then ran HSE06 on three of the defect's structures and on the perfect cell, with the atoms held. Those are the states that were stable in r²SCAN or might become so, and the hybrid hasn't tested any other charge. The valence-band top is the perfect cell's highest level, moved by r²SCAN's step from its k-point to the true top, and the gap of 1.2 eV is HSE06's by our DFT code. These values leave out spin–orbit coupling, which narrows the ground state's gap by 0.06 eV.", "A carrier that is widely spread in r²SCAN isn't shown to be localised in the hybrid. In so small a cell its exchange with itself and the size correction then make its level too deep, so that isn't settled.", "As the Fermi level rises through the gap, the defect's charge seems to go from +1 to −1. (+1/−1) isn't settled, and came out 0.85 eV above the valence-band top and 0.31 eV below the conduction-band bottom. It takes more than one electron at once, but there the charge 0 lies 0.03 eV higher, so near that a negative U isn't shown.", "Counting from the valence-band top, the study from r²SCAN's energies, in the same gap, has (+1/0) at 0.81 eV; (0/−1) at 0.93 eV.", "At a charge of +1, it has 3 Sr at 2.42 to 2.49 Å and 1 Sb at 2.67 Å, where O had 1 Sb at 1.96 Å and 3 Sr at 2.48 to 2.54 Å. At a charge of −1, it has 3 Sr at 2.35 to 2.41 Å, where O had 1 Sb at 1.96 Å and 3 Sr at 2.48 to 2.54 Å (of which 1 Sb is now 3.30 Å away), and lies 0.4 Å off the site, and one Sb atom has moved 1.1 Å away from the defect's site.", "At a charge of −1 the extra electrons spread widely from each of the search's usual starting structures that settled in PBEsol, whose conduction band lies too low. So three distorted starting structures were relaxed again at a k-point where that band lies 0.60 eV higher. None gave a settled structure with those electrons localised in the gap. A DX centre isn't ruled out.", "The remaining notes are on the crystal's structure and ground state.", "Without spin–orbit coupling, a narrow gap in r²SCAN of a compound of Sb, Te, Hg or Tl can be too wide as well as too narrow."], "on_the_method": {"known_error": "Twenty donors' levels were 0.13 eV from measured ones on average, but the eight deeper than 0.1 eV were 0.3 off and the worst 1.2."}}, "run_times": {"this_property": ["Our DFT code, r²SCAN single point (9 atoms, 48 k-points): 8 s on 4 vCPUs (Intel Xeon).", "Our DFT code, HSE06 single point with band energies (9 atoms, 81 k-points, bands at 6 k-points): 87 s on 16 vCPUs (AMD EPYC).", "Our DFT code, r²SCAN single point with band energies (9 atoms, 108 k-points, bands at 4 k-points): 9 s on 4 vCPUs (AMD EPYC).", "Our DFT code, r²SCAN DFPT Γ-point phonons, permittivity and Born charges with their ground state (9 atoms, 108 k-points, 375-point k-mesh for the density and further k-points of its own for the field's response): 7.3 min on 16 vCPUs (Intel Xeon).", "Our DFT code, r²SCAN DFPT Γ-point phonons with their ground state (9 atoms, 432 k-points): 4.2 min on 16 vCPUs (Intel Xeon).", "pydefect, finite-size charge corrections, 12 runs: 3 to 5 s each on 4 vCPUs, summing to 44 s.", "Its runs, timed or not, include those on the perfect crystal, and the semilocal search for the defect's structures."]}}